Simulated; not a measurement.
{"formula": "Fe6Ge5", "space_group": "C2/m", "property": "surface energy and work function", "of": {"face": "(1 1 0)", "terminations": ["half a plane of FeGe, with Ge at 0.60 Å beneath it as cut", "half a plane of FeGe, with 2 Ge at 0.62 Å beneath it as cut"]}, "method": {"name": "r²SCAN on a slab", "program": "dft", "known_error": "In our r²SCAN tests on four faces of Fe and Ni, work functions were 0.25 to 1.0 eV too low, and Fe's mean surface energy matched measurement; other magnets' are untested."}, "notes": ["The slab was started in the crystal's magnetic order, and no other was tried at the face.", "The surface stress is rough: in our test on one face of a metal, it went from 0.8 to 1.9 N/m with the mesh and the thickness.", "The moments are sizes, for each element's outermost atoms, however deep those lie. Each is within a sphere whose radius is about 0.4 of its atom's shortest bond, so a change in that bond at the face changes the value by that alone.", "The cut leaves half of one plane on each side, and a face that ends in a whole plane can have very different values.", "The cut breaks 32.4 Fe–Ge (2.41 to 2.67 Å) and 12.6 Fe–Fe (2.46 to 2.91 Å) bonds per nm², for the two new faces together.", "The slab's two sides differ, so its energy and stress are their means, and any pair of numbers is in the order of the terminations.", "The slab is bare and stoichiometric. A learned potential (PET-OMat) chose its cut and starting positions, from which r²SCAN relaxed it, with its middle held. A reconstruction may have been missed, and no other thickness was tried.", "The remaining notes are on the crystal's structure and ground state.", "r²SCAN puts the magnetic metals Cr, Fe and Co too low in energy beside many of their compounds, so one that has been made can seem unstable, most of all where that element is among its competing phases.", "r²SCAN can give a metal moments that are too large, or that the real one lacks, and can choose the wrong order."], "structure": {"cell": {"a": 9.848, "b": 7.941, "c": 7.772, "beta": 107.58}, "sites": [["Fe", "4e", 0.25, 0.25, 0], ["Fe", "4g", 0, 0.2514, 0], ["Fe", "4i", 0.0634, 0, 0.7728], ["Fe", "4i", 0.387, 0, 0.52], ["Fe", "8j", 0.1988, 0.247, 0.3231], ["Ge", "4i", 0.1386, 0, 0.5018], ["Ge", "4i", 0.151, 0, 0.1108], ["Ge", "4i", 0.346, 0, 0.8849], ["Ge", "8j", 0.0603, 0.3024, 0.7123]], "relaxed_in": "r²SCAN", "starting_structure": "a calculated one from the Materials Project", "slab": {"atoms": 88, "thickness_A": 12.1, "surface_cell": {"a": 8.79, "b": 11.11, "gamma": 78.0}}}, "values": {"mean_surface_energy_J_per_m2": 1.41, "work_function_eV": [4.44, 4.6], "mean_tensile_surface_stress_averaged_over_directions_N_per_m": 1.7, "outer_atoms_move_out_from_slab_middle_A": [{"Ge": 0.05, "Fe": -0.11}, {"Ge": 0.12, "Fe": -0.19}], "moment_within_spheres_of_topmost_atoms_μB": [{"Fe": 2.77}, {"Fe": 2.94}], "their_moment_within_spheres_in_the_crystal_μB": [{"Fe": 2.33}, {"Fe": 2.33}]}, "ground_state": {"method": "r²SCAN", "program": "dft", "energy_above_hull_meV_per_atom": 103, "magnetic_order": "ferromagnetic"}, "notes_on_the_results": {"notes": ["Another cut of this face gives 1.42 J/m², as the mean of its two sides."]}, "run_times": {"this_property": ["The learned potential PET-OMat, first guess at the structure, which DFT may not use (22 atoms): 7 s on 4 vCPUs (Intel Xeon).", "The learned potential PET-OMat, screening and relaxations of candidate slabs, 4 runs (at most 96 atoms): from 45 s (1 face) to 5.2 min (12 faces) on 16 vCPUs, summing to 10 min.", "r²SCAN relaxation in a fixed cell, 5 runs (spin-polarised, cell with vacuum): from 4.7 min (44 atoms, 36 k-points, 7 steps) to 35 min (88 atoms, 18 k-points, 16 steps) on 16 vCPUs (AMD EPYC), summing to 71 min.", "r²SCAN relaxation in a fixed cell (88 atoms, 20 k-points, spin-polarised, cell with vacuum, 8 steps): 12 min on 32 vCPUs (AMD EPYC).", "r²SCAN single point, 9 runs (spin-polarised): from 1.7 min (22 atoms, 9×9×9 k-mesh) to 9.3 min (44 atoms, 385 k-points) on 16 vCPUs, summing to 51 min.", "r²SCAN single point, 2 runs (88 atoms, spin-polarised, cell with vacuum): 9.1 min (45 k-points) and 9.5 min (35 k-points) on 32 vCPUs (AMD EPYC).", "Together these used 52 vCPU-hours.", "These runs were for 6 cuts of its faces together."]}}